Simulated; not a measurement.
{"formula": "NiPd3Si4", "space_group": "P2_1/m", "property": "vacancy", "of": {"defect": "Pd vacancy", "site": ["Pd", "2e", 0.0065, 0.25, 0.6601], "charge": 0}, "method": {"name": "r²SCAN supercell, relaxed in a fixed cell", "program": "dft", "known_error": "In 25 pure metals the vacancy's energy was 0.3 eV from the measured one on average and up to 1.1 eV off; no alloy or metallic compound was checked, and of magnetic compounds only two oxides, whose O vacancies were 0.3 and 0.9 eV too high."}, "notes": ["It is in a supercell of 96 atoms that repeats every 10.9 Å.", "In the compound the chemical potential of Pd is at most its element's, and wherever it is lower, the vacancy costs less by as much.", "An element's sites are numbered in the order in which the structure lists them."], "values": {"formation_energy_with_its_atom_put_in_its_element_eV": 1.94, "the_same_with_no_atom_moved_eV": 2.55, "element_as": "fcc Pd (space group Fm-3m, ferromagnetic in r²SCAN, unlike the real metal; the moments lower it by about 10 meV per atom)", "change_of_net_moment_muB": 0.0}, "structure": {"cell": {"a": 5.471, "b": 3.431, "c": 12.009, "beta": 90.19}, "sites": [["Ni", "2e", 0.0029, 0.25, 0.1501], ["Pd", "2e", 0.0065, 0.25, 0.6601], ["Pd", "2e", 0.501, 0.25, 0.0936], ["Pd", "2e", 0.5048, 0.25, 0.5995], ["Si", "2e", 0.1565, 0.25, 0.9619], ["Si", "2e", 0.1767, 0.25, 0.463], ["Si", "2e", 0.6821, 0.25, 0.2787], ["Si", "2e", 0.6971, 0.25, 0.7975]], "relaxed_in": "r²SCAN", "starting_structure": "an ordered model of a disordered alloy, made by putting other elements into a structure from the Materials Project or the Crystallography Open Database and relaxing it with the learned potential PET-OMat"}, "ground_state": {"method": "r²SCAN", "program": "dft", "energy_above_hull_meV_per_atom": 37, "magnetic_order": "none"}, "notes_on_the_results": {"notes": ["Of the sites that DFT relaxed, the cheapest is Pd1.", "Relaxing moves the nearest atoms: 6 Si by 0.09 to 0.30 Å inwards; 2 Pd by 0.05 Å inwards on average.", "A learned potential (PET-OMat) gave DFT its first guesses, and found no other low minimum by pushing the atoms around this vacancy. From the undistorted crystal, DFT reached the same energy. Also relaxed: Pd2, 0.13 eV higher (its largest move is Si's 0.31 Å and its shortest new contact is Si–Si at 2.95 Å); Pd3, 0.33 eV higher (its largest move is Si's 0.22 Å). Part of that comparison is only on the relaxation's coarser k-points."]}, "run_times": {"this_property": ["The learned potential PET-OMat, relaxations of a supercell with a vacancy (95 atoms, 3 defect positions): 47 s on 16 vCPUs (Intel Xeon).", "r²SCAN relaxation in a fixed cell, 6 runs (12 k-points): from 85 s (95 atoms, 4 steps) to 3.4 min (95 atoms, 6 steps) on 16 vCPUs, summing to 13 min.", "r²SCAN single point, 16 runs: from 34 s (16 atoms, 648 k-points) to 5.7 min (95 atoms, 108 k-points) on 16 vCPUs, summing to 44 min.", "r²SCAN single point (16 atoms, 72 k-points): 13 s on 4 vCPUs (AMD EPYC).", "Together these used 16 vCPU-hours.", "Its runs, timed or not, include those on the perfect crystal, but not any shared ones behind its element's energy."]}}